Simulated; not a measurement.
{"formula": "NaLa(SO4)2", "space_group": "P-1", "property": "relaxed structure and formation energy", "method": {"name": "r²SCAN", "program": "dft", "known_error": "On oxides and halides in our tests, it missed measured formation enthalpies by 0.07 eV per atom and volumes by 1% on average. Its competing phases and elements may have used any of our builds. Put on one zero, their energies agreed within 0.13 meV per atom in nine of ten, but about one magnetic run in fifty ended in another state."}, "notes": ["A learned potential took the relaxation's first steps, and DFT finished it. No distortion of lower symmetry was looked for, except any that an order of spins or orbitals brings, so the crystal may be unstable against one.", "The hull is built from a list of measured and predicted phases of these elements, in the same method. Most of those were relaxed by a learned potential and then loosely by DFT, which in a few left the potential's cell as it was.", "A label such as S1 counts that element's sites, in the structure's order.", "The gap in r²SCAN is typically 20 to 30% too narrow, by our tests."], "caution": "Some of these results are doubtful; see the notes after them.", "structure": {"cell": {"a": 6.449, "b": 6.757, "c": 7.083, "alpha": 87.47, "beta": 88.37, "gamma": 77.68}, "sites": [["Na", "2i", 0.0812, 0.211, 0.1514], ["La", "2i", 0.3787, 0.2719, 0.6769], ["S", "2i", 0.1219, 0.7018, 0.3382], ["S", "2i", 0.3953, 0.8003, 0.8241], ["O", "2i", 0.013, 0.6224, 0.186], ["O", "2i", 0.0389, 0.2374, 0.5106], ["O", "2i", 0.2208, 0.8699, 0.2703], ["O", "2i", 0.2291, 0.9786, 0.8718], ["O", "2i", 0.3037, 0.542, 0.4087], ["O", "2i", 0.2965, 0.6273, 0.7967], ["O", "2i", 0.4398, 0.2515, 0.0313], ["O", "2i", 0.5019, 0.1365, 0.3548]], "relaxed_in": "r²SCAN", "before_relaxation": {"source": "a calculated one from the Materials Project", "space_group": "P-1", "cell": {"a": 6.498, "b": 6.842, "c": 7.166, "alpha": 86.53, "beta": 88.88, "gamma": 78.21}, "sites": [["Na", "2i", 0.0775, 0.2188, 0.1545], ["La", "2i", 0.3808, 0.2702, 0.6769], ["S", "2i", 0.12, 0.7038, 0.3375], ["S", "2i", 0.4016, 0.7958, 0.8216], ["O", "2i", 0.0086, 0.6277, 0.1859], ["O", "2i", 0.0394, 0.2385, 0.5132], ["O", "2i", 0.2204, 0.8715, 0.2696], ["O", "2i", 0.2368, 0.9728, 0.8645], ["O", "2i", 0.3011, 0.5444, 0.4093], ["O", "2i", 0.3022, 0.6233, 0.7954], ["O", "2i", 0.4361, 0.2546, 0.0303], ["O", "2i", 0.4935, 0.1413, 0.3558]]}}, "values": {"formation_energy_eV_per_atom": -2.262, "energy_above_hull_meV_per_atom": 0, "cohesive_energy_eV_per_atom": 5.07, "band_gap_eV": 5.14, "gap_is_direct": true, "least_direct_gap_eV": 5.14, "density_g_per_cm3": 3.9, "volume_Å3_per_atom": 12.55, "magnetic_order": "none", "dimensions_of_bonding": 3, "is_polar": false, "nearest_neighbours_Å": {"S–O": 1.47, "Na–O": 2.41, "La–O": 2.53}, "neighbours": {"Na": "9 O at 2.41 to 3.04 Å [1 more O at 3.50 Å]", "La": "10 O at 2.53 to 2.72 Å", "S1 and S2": "4 O at 1.47 to 1.50 Å", "O1 and O4": "1 S at 1.48 Å, 2 Na at 2.61 to 2.74 Å and 1 La at 2.64 to 2.69 Å", "O2, O3, O6 and O7": "1 S at 1.47 to 1.48 Å, 1 Na at 2.41 to 2.56 Å and 1 La at 2.53 to 2.59 Å", "O5": "1 S at 1.50 Å and 2 La at 2.56 and 2.67 Å", "O8": "1 S at 1.50 Å, 2 La at 2.54 and 2.72 Å and 1 Na at 3.04 Å"}, "shortest_distances_of_other_pairs_Å": {"Na–S": 3.09, "Na–La": 3.87, "Na–Na": 3.97}, "lowest_mixture_of_other_formulas": [{"formula": "La2(SO4)3", "space_group": "C2/c", "share_of_atoms": 0.708, "formation_energy_eV_per_atom": -2.341, "structure_is_by_analogy": true}, {"formula": "Na2SO4", "space_group": "Fddd", "share_of_atoms": 0.292, "formation_energy_eV_per_atom": -1.969, "structure_is_from": "the Materials Project"}], "energy_above_that_mixture_meV_per_atom": -30}, "measured": ["Measured: volume 12.27 Å³/atom (diffraction)."], "notes_on_the_results": {"notes": ["Through its 9 O, Na shares a face with 1 La, edges with 2 Na, 3 La and 2 S, and corners with 1 La and 5 S. Through its 10 O, La shares a face with 1 Na, edges with 3 Na, 2 La and 3 S, and corners with 1 Na and 4 S. Through its 4 O, S1 shares edges with 2 La, and corners with 4 Na and 1 La. Through its 4 O, S2 shares edges with 2 Na and 1 La, and corners with 1 Na and 3 La.", "The formation energy is relative to bcc Na, double hcp La, orthorhombic S₈ and O₂ molecules.", "Learned potentials relaxed some other structures of this formula and put them higher, and DFT didn't calculate them, so one may still be lower. The nearest is in space group P2_1/m, and is estimated to lie about 20 meV per atom higher.", "The relaxed crystal is itself among the listed phases, one from the Materials Project, and the Materials Project or the COD lists a sample in its space group.", "No moments survive from a start with parallel spins.", "The band gap is direct, at the zone-boundary point k = (0.5, 0, 0.5). The conduction bands are as low at a point near k = (0.27, −0.23, 0.11), to within 0.01 eV. Here k is in the reciprocal axes of the conventional cell."]}, "run_times": {"relaxation_and_ground_state": ["The learned potential PET-MAD, first guess at the structure, which DFT may not use (24 atoms): 16 s on 4 vCPUs (AMD EPYC).", "r²SCAN single point, 2 runs (24 atoms): 10 s (36 k-points, spin-polarised) and 12 s (144 k-points) on 16 vCPUs (AMD EPYC).", "r²SCAN relaxation (24 atoms, 36 k-points, 7 steps): 14 s on 16 vCPUs (AMD EPYC).", "r²SCAN single point with band energies, 2 runs (24 atoms, 36 k-points): 9 s (bands at 37 k-points) and 16 s (bands at 126 k-points) on 16 vCPUs (AMD EPYC).", "Together these used 17 vCPU-minutes."]}}